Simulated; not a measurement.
{"formula": "Fe3NiAs2", "space_group": "Pmc2_1", "property": "relaxed structure and formation energy", "method": {"name": "r²SCAN", "program": "dft", "known_error": "On magnetic metals in our tests, it missed measured formation enthalpies by 0.08 eV per atom and volumes by 2% on average. Its competing phases and elements may have used any of our builds. Put on one zero, their energies agreed within 0.13 meV per atom in nine of ten, but about one magnetic run in fifty ended in another state."}, "notes": ["The hull is built from a list of measured and predicted phases of these elements, in the same method. Most of those were relaxed by a learned potential and then loosely by DFT, which in a few left the potential's cell as it was.", "In our tests the cohesive energies of 22 transition metals missed by 0.4 eV per atom on average, and a compound carries its elements' errors in proportion.", "The states at the Fermi level are averaged over about 0.1 eV.", "A label such as Fe1 counts that element's sites, in the structure's order.", "r²SCAN puts the magnetic metals Cr, Fe and Co too low in energy beside many of their compounds, so one that has been made can seem unstable, most of all where that element is among its competing phases. In our tests, the formation energies of CoSb, Co₂P, Zr₂Co, HfCo₂, FeGe, FeSi and Cr₃Si lay about 0.1 to 0.2 eV per atom above measured ones, but those of Pt's alloys with Cr or Fe (CrPt₃, FePt, FePt₃ and Fe₃Pt) lay about as far below.", "r²SCAN can give a metal moments that are too large, or that the real one lacks, and can choose the wrong order."], "caution": "Some of these results are doubtful; see the notes after them.", "structure": {"cell": {"a": 3.444, "b": 7.278, "c": 6.559}, "sites": [["Fe", "2a", 0, 0.0192, -0.008], ["Fe", "2a", 0, 0.341, 0.5], ["Fe", "2b", 0.5, 0.1551, 0.7021], ["Ni", "2b", 0.5, 0.4861, 0.2393], ["As", "2a", 0, 0.3442, 0.8927], ["As", "2b", 0.5, 0.1693, 0.3027]], "relaxed_in": "r²SCAN", "before_relaxation": {"source": "a guess, made by putting other elements into another crystal's structure, and relaxing or resizing it with learned potentials", "space_group": "Pmc2_1", "cell": {"a": 3.718, "b": 7.02, "c": 6.163}, "sites": [["Fe", "2a", 0, 0.0817, 0], ["Fe", "2a", 0, 0.281, 0.4853], ["Fe", "2b", 0.5, 0.1972, 0.7238], ["Ni", "2b", 0.5, 0.4181, 0.102], ["As", "2a", 0, 0.4112, 0.8412], ["As", "2b", 0.5, 0.1338, 0.3058]]}}, "values": {"formation_energy_eV_per_atom": -0.023, "energy_above_hull_meV_per_atom": 124, "cohesive_energy_eV_per_atom": 4.09, "band_gap_eV": 0.0, "states_at_fermi_level_per_eV_per_atom": 0.53, "unenhanced_sommerfeld_coefficient_mJ_per_K2_per_mol_of_atoms": 1.26, "density_g_per_cm3": 7.6, "volume_Å3_per_atom": 13.7, "magnetic_order": "antiferromagnetic", "kind_of_order_is_decided_in_this_method": true, "net_moment_μB_per_formula_unit": 0.0, "dimensions_of_bonding": 3, "is_polar": true, "nearest_neighbours_Å": {"Ni–As": 2.34, "Fe–As": 2.4}, "neighbours": {"Fe1": "5 As (1 at 2.45, 2 at 2.53 and 2 at 2.88 Å) and 5 Fe (2 at 2.54, 1 at 2.62 and 2 at 2.75 Å)", "Fe2": "4 As (1 at 2.40, 2 at 2.49 and 1 at 2.58 Å), 3 Fe (2 at 2.56 and 1 at 2.62 Å) and 4 Ni at 2.65 Å", "Fe3": "4 As (1 at 2.45, 2 at 2.53 and 1 at 2.62 Å), 6 Fe (2 at 2.54, 2 at 2.56 and 2 at 2.75 Å) and 1 Ni at 2.62 Å", "Ni": "5 As (1 at 2.34, 2 at 2.35 and 2 at 3.03 Å) and 5 Fe (1 at 2.62 and 4 at 2.65 Å)", "As1": "4 Ni (2 at 2.35 and 2 at 3.03 Å) and 5 Fe at 2.40 to 2.58 Å", "As2": "1 Ni at 2.34 Å and 8 Fe at 2.45 to 2.88 Å"}, "shortest_distances_of_other_pairs_Å": {"Ni–Ni": 3.29}, "lowest_mixture_of_other_formulas": [{"formula": "Fe14As", "space_group": "P-1", "share_of_atoms": 0.536, "formation_energy_eV_per_atom": -0.029, "structure_is_from": "our own calculations"}, {"formula": "NiAs2", "space_group": "Pnnm", "share_of_atoms": 0.416, "formation_energy_eV_per_atom": -0.28, "structure_is_from": "the Materials Project"}, {"formula": "Ni11As8", "space_group": "P4_12_12", "share_of_atoms": 0.049, "formation_energy_eV_per_atom": -0.309, "structure_is_from": "the Materials Project"}], "energy_above_that_mixture_meV_per_atom": 124}, "notes_on_the_results": {"notes": ["DFT reaches this structure both by itself and after a learned potential has taken the relaxation's first steps. No distortion of lower symmetry was looked for, except any that an order of spins or orbitals brings, so the crystal may be unstable against one.", "The crystal's relaxation moved far from the starting structure.", "Through its 5 As, Fe1 shares edges with 10 Fe and 2 Ni, and corners with 12 Fe (Fe–As–Fe 105 to 166°) and 4 Ni. Through its 4 As, Fe2 shares edges with 4 Fe and 4 Ni, and corners with 14 Fe (Fe–As–Fe 88 to 166°) and 2 Ni. Through its 4 As, Fe3 shares edges with 6 Fe and 2 Ni, and corners with 10 Fe (Fe–As–Fe 86 to 134°) and 6 Ni. Through its 5 As, Ni shares edges with 8 Fe and 4 Ni, and corners with 12 Fe and 4 Ni (Ni–As–Ni 124°).", "The formation energy is relative to ferromagnetic bcc Fe, ferromagnetic fcc Ni and black As (not its usual form)."]}, "run_times": {"relaxation_and_ground_state": ["The learned potential PET-OMat, first guess at the structure, which DFT may not use (12 atoms): 7 s on 4 vCPUs (AMD EPYC).", "r²SCAN single point, 4 runs (12 atoms): from 28 s (280 k-points, light settings) to 47 s (300 k-points, light settings) on 4 vCPUs (Intel Xeon), summing to 2.5 min.", "r²SCAN single point, 112 runs (spin-polarised): from 8 s (12 atoms, 280 k-points, light settings) to 2.1 min (24 atoms, 300 k-points) on 16 vCPUs, summing to 76 min.", "r²SCAN relaxation (12 atoms, 240 k-points, spin-polarised, 18 steps): 33 min on 16 vCPUs (Intel Xeon).", "r²SCAN relaxation, 34 runs (spin-polarised): from 14 s (12 atoms, 270 k-points, 2 steps) to 5.2 min (24 atoms, 120 k-points, 15 steps) on 16 vCPUs, summing to 56 min.", "r²SCAN single point with band energies (24 atoms, 288 k-points, bands at 145 k-points, spin-polarised): 3.2 min on 16 vCPUs (Intel Xeon).", "Together these used 45 vCPU-hours."]}}